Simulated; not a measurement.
{"formula": "YScO3", "space_group": "Ibca", "property": "core-level binding energy in X-ray photoemission", "of": {"line": "Sc 2p3/2"}, "method": {"name": "HSE06 without the valence electrons' spin–orbit coupling, with a core electron taken out of one atom in a supercell of 40 atoms, and the valence electrons relaxed (ΔSCF)", "program": "dft", "known_error": "In our tests without moments, this calculation in HSE06 missed 25 measured lines of B to Ti by 0.45 eV on average, mostly on the low side."}, "notes": ["The hole leaves the supercell charged. The DFT code adds 0.64 eV for its periodic images, with the electrons' permittivity of 4.0 that it gives in r²SCAN.", "Counted from the valence band's top, an energy tells as much of that top as of the atom's charge, and a spectrum that is counted from the Fermi level would lie higher.", "The sites of Sc are numbered as the structure lists them, and a value without a site is the mean over its atoms.", "The energies are the calculation's own, with no measured line to set their scale. In the supercell, the DFT code's search for a lower state of the electrons was off. Satellites, vibrations and surfaces are left out.", "The remaining notes are on the crystal's structure and ground state.", "The gap in r²SCAN is typically 20 to 30% too narrow, by our tests."], "caution": "The crystal's structure or ground state is in some doubt; see the notes after the results.", "structure": {"cell": {"a": 10.187, "b": 10.213, "c": 10.293}, "sites": [["Y", "8d", 0.25, 0.0322, 0], ["Y", "8e", 0, 0.25, 0.0361], ["Sc", "8b", 0.25, 0.25, 0.25], ["Sc", "8c", 0.4626, 0, 0.25], ["O", "16f", 0.1098, 0.1505, 0.8744], ["O", "16f", 0.1163, 0.1082, 0.1616], ["O", "16f", 0.1577, 0.1224, 0.6182]], "relaxed_in": "r²SCAN", "starting_structure": "an ordered model of a disordered alloy, made by putting other elements into a structure from the Materials Project or the Crystallography Open Database and relaxing it with the learned potential PET-OMat"}, "values": {"binding_energy_from_the_valence_band_top_eV": 397.98, "binding_energy_from_the_valence_band_top_by_site_eV": {"Sc1": 398.04, "Sc2": 397.92}, "counted_from": "the valence band's top"}, "ground_state": {"method": "r²SCAN", "program": "dft", "energy_above_hull_meV_per_atom": 38, "magnetic_order": "none"}, "notes_on_the_results": {"notes": ["The same calculation in plain r²SCAN gives a mean of 400.95 eV. Part of that difference is the core's own, and alike in all of the element's crystals.", "The remaining notes are on the crystal's structure and ground state.", "Another structure of this formula, one from the Materials Project in space group Pnma, lies 23 meV per atom below the crystal."]}, "run_times": {"this_property": ["HSE06 single point (40 atoms, 2×2×2 k-mesh): 28 s on 16 vCPUs (AMD EPYC).", "r²SCAN DFPT permittivity and Born charges with their ground state (40 atoms, 3×3×3 k-mesh, further k-points of its own for the field's response): 45 s on 16 vCPUs (AMD EPYC).", "pydefect, image-charge correction: 2 s on 4 vCPUs (Intel Xeon).", "HSE06 ΔSCF core-level binding energy from a ground state and a spin-polarised core-hole run, 2 runs (40 atoms, 2×2×2 k-mesh): 8.7 to 13 min each on 16 vCPUs (AMD EPYC).", "r²SCAN single point (40 atoms, 2×2×2 k-mesh): 20 s on 4 vCPUs (AMD EPYC).", "r²SCAN ΔSCF core-level binding energy from a ground state and a spin-polarised core-hole run, 2 runs (40 atoms, 2×2×2 k-mesh): 30 to 45 s each on 16 vCPUs (AMD EPYC).", "Together these used 6.4 vCPU-hours."]}}